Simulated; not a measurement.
{"formula": "CeInOSe2", "space_group": "P4/nmm", "property": "magnetic moments under pressure", "method": {"name": "r²SCAN, from cells of slightly less and more volume with the shape and atoms relaxed, at 0 K", "program": "dft", "known_error": "In our tests of r²SCAN on three strongly magnetic metals, the net moment's fall with pressure was within 12% of the measured one in two of them, but three times too small in YFe₂, and in 29 crystals whose d ln m/d ln V was 1 or more, another meta-GGA found no magnetic order in half, and typically differed by a factor of two in the rest."}, "notes": ["The remaining notes are on the crystal's structure and ground state.", "r²SCAN leaves the 4f electron of trivalent Ce at the Fermi level, which can make an insulator a metal. A partly filled 4f shell has several states in r²SCAN, and a calculation can end in one that is up to 0.1 eV per atom above the lowest.", "r²SCAN can give a metal moments that are too large, or that the real one lacks, and can choose the wrong order."], "caution": "Some of these results are doubtful; see the notes after them.", "values": {"log_moment_slope_with_log_volume": null, "hydrostatic_bulk_modulus_GPa": null}, "structure": {"origin_choice": 2, "cell": {"a": 4.014, "c": 13.657}, "sites": [["Ce", "2c", 0.25, 0.25, 0.09], ["In", "2c", 0.25, 0.25, 0.611], ["O", "2a", 0.75, 0.25, 0], ["Se", "2c", 0.25, 0.25, 0.4039], ["Se", "2c", 0.25, 0.25, 0.8026]], "relaxed_in": "r²SCAN", "starting_structure": "a calculated one, made by putting other elements into a structure from the Materials Project or the Crystallography Open Database and relaxing it with the learned potential PET-OMat"}, "ground_state": {"method": "r²SCAN", "program": "dft", "energy_above_hull_meV_per_atom": 0, "magnetic_order": "antiferromagnetic", "kind_of_order_is_decided_in_this_method": false}, "notes_on_the_results": {"notes": ["Under pressure the energy jumps in a strained cell, as it does where the electrons end in another state, so no slope is given.", "Its elastic constants didn't settle whether the structure is mechanically stable, and these results are for it with its symmetry kept.", "The remaining notes are on the crystal's structure and ground state.", "The magnetic order is undecided, since the lowest states are too close to rank with confidence."]}, "run_times": {"this_property": ["r²SCAN relaxation in a fixed cell, 2 runs (40 atoms, 108 k-points, spin-polarised): 28 min (4 steps) and 30 min (6 steps) on 16 vCPUs (Intel Xeon).", "r²SCAN relaxation in a fixed cell (40 atoms, 108 k-points, spin-polarised, 4 steps): 50 min on 32 vCPUs (Intel Xeon).", "Together these used 42 vCPU-hours."]}}